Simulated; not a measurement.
{"formula": "Y8GaP3Se4", "space_group": "R-3m", "property": "orbital make-up of the electronic states", "method": {"name": "r²SCAN, with Löwdin's projections of the states", "program": "our DFT code", "known_error": "In our tests on 61 crystals, our DFT code and VASP agreed within 0.05 eV on a centre and 1 point on a share nine times in ten, but another choice of orbitals often changes a share by 10 to 60% of itself, and typically moves a centre by 0.1 eV, or by 0.3 for an early metal's d and 0.7 for a metal's p."}, "notes": ["Our DFT code projects the states on free atoms' orbitals, made orthogonal by Löwdin's method, and our own script averages over energy, so counts and shares are approximate.", "A shell's centre is the mean energy of the middle 80% of its filled states, over all its element's atoms, and its marks are the means around their 10% and 90% points. Its count includes its share of the bonds, so a formally empty shell has one too.", "Energies are from the Fermi level, and states are counted down to −17 eV. A shell may have gaps between its marks, so its centre is a mean and needn't be a level. Weight in a distant band can pull a mark far out, and the centre too.", "Densities of states are of both spins, and are converged to about 5%, except beside narrow peaks and in dips. Those at the Fermi level are averaged over about 0.1 eV, so beside a steep edge they take in its tail.", "The rest of the states lies in shells that aren't named, such as most elements' outer s, or in no orbital, as between the atoms. Most metals' empty p shells aren't projected on, so their neighbours' counts and shares take in part of that weight.", "The d shell of Y is wide enough to take in part of the neighbours' states, so its weight in the filled states and at the Fermi level can be too high.", "These states are calculated without spin–orbit coupling, which would split Se 4p."], "values": {"filled_shells": {"Y 4d": {"electrons_per_atom": 2.0, "centre_eV": null, "lower_mark_eV": null, "upper_mark_eV": -0.6}, "Ga 4s": {"electrons_per_atom": 1.2, "centre_eV": -6.11, "lower_mark_eV": -6.5, "upper_mark_eV": -4.5}, "Ga 4p": {"electrons_per_atom": 2.6, "centre_eV": -1.14, "lower_mark_eV": -3.6, "upper_mark_eV": -0.5}, "P 3p": {"electrons_per_atom": 4.0, "centre_eV": -3.23, "lower_mark_eV": -4.4, "upper_mark_eV": -2.6}, "Se 4p": {"electrons_per_atom": 4.7, "centre_eV": -4.59, "lower_mark_eV": -5.6, "upper_mark_eV": -3.4}}, "states_at_the_fermi_level_per_eV_per_atom": 0.27, "mean_states_per_eV_per_atom_in_ranges_from_the_fermi_level": {"−1.5 to 0 eV": 0.33, "−0.3 to 0 eV": 0.25, "0 to 0.3 eV": 0.33, "0 to 1.5 eV": 0.41}, "shares_at_the_fermi_level_percent": {"Y 4d": 76, "Ga 4p": 8, "Se 4p": 6, "P 3p": 4, "the rest": 5}, "states_at_the_fermi_level_per_eV_per_atom_of_its_element": {"Y 4d": 0.41, "Ga 4s": 0.002, "Ga 4p": 0.35, "P 3p": 0.058, "Se 4p": 0.067}}, "structure": {"cell": {"a": 8.112, "c": 20.138}, "sites": [["Y", "6c", 0, 0, 0.2572], ["Y", "18h", 0.1667, 0.8333, 0.589], ["Ga", "3a", 0, 0, 0], ["P", "9e", 0.5, 0, 0], ["Se", "3b", 0, 0, 0.5], ["Se", "9d", 0.5, 0, 0.5]], "relaxed_in": "r²SCAN", "starting_structure": "a calculated one from the Alexandria database"}, "ground_state": {"method": "r²SCAN", "program": "our DFT code", "energy_above_hull_meV_per_atom": 18, "magnetic_order": "none"}, "notes_on_the_results": {"notes": ["Part of Y 4d lies far down, among the s bands, which pull its lower mark down to −9.2 eV, and can pull its centre too, which comes out at −3.36 eV, so neither is given as a value.", "Within 1.5 eV of the Fermi level the density of states, per eV and atom and averaged over about 0.1 eV, is highest (0.71) at −0.85 eV. It stays above half of that from −1.33 to −0.68 eV. Unaveraged, it is under 0.002, as in a gap or a very light band, from about −2.09 to −1.44 eV."]}, "run_times": {"this_property": ["Our DFT code, r²SCAN single point with density of states (16 atoms, 6×6×6 k-mesh, 10×10×10 k-mesh for the density of states): 36 s on 16 vCPUs (AMD EPYC)."]}}